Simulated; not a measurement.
{"formula": "MgSnP2", "space_group": "I-42d", "property": "point defect", "of": {"defect": "Li on Mg's site"}, "method": {"name": "r²SCAN supercell at one k-point, searched from several starting structures in PBEsol, corrected for its size, and set against HSE06's band edges", "program": "VASP 6.6.1, with our DFT code for the band edges and the permittivity, and pydefect 0.10.1 for the correction", "known_error": "Twenty-four acceptors' levels were 0.26 eV from measured ones on average, and mostly too deep; formation energies were 0.5 eV off for Schottky and Frenkel pairs, nearly all in halides, and a like calculation of neutral oxygen vacancies was 0.8 eV off."}, "notes": ["Charges from +3 to −1 were calculated, in a supercell of 48 atoms whose images lie 11.0 Å apart. There, at one mean-value k-point, away from Γ, VASP relaxed 16 defect structures with PBEsol, and then, with r²SCAN, the best at each charge that the defect held. A relaxation stops, often at its first step in the second functional, once it is predicted to gain under 4 meV more in the first or 8 meV in the second, and that gain is counted. One that runs out of steps may have up to 50 meV left. The size correction (after Kumagai and Oba) uses a static permittivity of 10.4 to 11.1 by axis.", "The remaining notes are on the crystal's structure and ground state.", "The gap in r²SCAN is typically 20 to 30% too narrow, by our tests."], "caution": "Some of these results are doubtful; see the notes after them.", "values": {"host_band_gap_eV": 2.09, "stable_charges": [0, -1], "transition_levels": [{"charges": "0/-1", "above_valence_band_eV": 0.09, "below_conduction_band_eV": 2.0, "kind": "probably a shallow acceptor"}], "formation_energy_with_fermi_level_at_valence_band_top_eV": {"+1": 1.92, "0": 1.72, "-1": 1.81}, "formation_energy_with_fermi_level_in_mid_gap_eV": 0.77, "growth_for_these_energies": {"favours_the_defect": "most", "chemical_potentials_from_elements_at_0_K_eV": {"Li": -1.21, "Mg": -1.32}, "in_equilibrium_with": ["elemental Sn", "solid MgP₄ from the Materials Project", "solid LiMgP from the Materials Project"]}, "unpaired_electrons": {"0": 1, "-1": 0}}, "structure": {"cell": {"a": 5.901, "c": 11.496}, "sites": [["Mg", "4a", 0, 0, 0], ["Sn", "4b", 0, 0, 0.5], ["P", "8d", 0.2537, 0.25, 0.125]], "relaxed_in": "r²SCAN", "starting_structure": "a calculated one from the Materials Project"}, "ground_state": {"method": "r²SCAN", "program": "our DFT code", "energy_above_hull_meV_per_atom": 0, "magnetic_order": "none"}, "notes_on_the_results": {"notes": ["Aligned by the mean electrostatic potential, HSE06's valence-band top lies 0.27 eV below r²SCAN's, and its conduction-band bottom 0.06 eV above r²SCAN's, whose gap is 1.76 eV with the supercell's settings. These values leave out spin–orbit coupling, which hardly changes the ground state's gap. Unless it is said below, a deep level stays put while those edges move, so its depth changes by that edge's shift.", "At a charge of 0 the hole has a wide orbital made of the band's own states, so that hole's energy is counted from the valence-band top, and moves with it from r²SCAN to HSE06.", "At a charge of −1, it has 4 P at 2.47 Å, where Mg had 4 P at 2.55 Å. At a charge of 0, with one unpaired electron and 45% of the atoms' spin on six P, it has 4 P at 2.45 to 2.49 Å, where Mg had 4 P at 2.55 Å.", "At a charge of +1 it or the atoms near it can rearrange, but the best such structure that was found misses being stable by 0.20 eV where it comes nearest: it has 4 P at 2.35 to 2.46 Å, where Mg had 4 P at 2.55 Å, and lies 0.5 Å off the site, and 2 P atoms have moved 0.9 to 1.0 Å off their sites, and two P have formed a bond of 2.26 Å.", "With the Fermi level at the valence-band top, the formation energy is 2.98 eV at a charge of +3 and 1.90 eV at +2. By these runs those charges are never stable, and in a larger cell the defect may not keep them.", "With the Fermi level less than 0.28 eV below the conduction-band bottom its energy is below zero, so it would form until it had pushed the Fermi level back.", "The level (0/−1) is probably shallow, since nearly all of its depth is the correction for the cell's size. Only the nearest neighbours are listed, so longer bonds may be left out."]}, "run_times": {"this_property": ["Our DFT code, r²SCAN single point (8 atoms, 75 k-points): 9 s on 4 vCPUs (Intel Xeon Platinum 8488C).", "Our DFT code, HSE06 single point with band energies (8 atoms, 75 k-points, bands at 3 k-points): 26 s on 16 vCPUs (AMD EPYC).", "Our DFT code, r²SCAN single point with band energies (8 atoms, 5×5×5 k-mesh, bands at 4 k-points): 4 s on 4 vCPUs (AMD EPYC 9R45).", "Our DFT code, r²SCAN DFPT Γ-point phonons, permittivity and Born charges with their ground state (8 atoms, 75 k-points, 7×7×7 k-mesh for the density and further k-points of its own for the field's response): 73 s on 4 vCPUs (Intel Xeon 6975P-C).", "pydefect, finite-size charge corrections, 18 runs: 2 to 5 s each on 4 vCPUs (Intel Xeon), summing to 58 s.", "Its runs, timed or not, include those on the perfect crystal, and any on an element, but not those behind its hull of competing phases."]}}